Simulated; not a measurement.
{"formula": "RuP2", "space_group": "Pnnm", "property": "relaxed structure and ground state", "method": {"name": "LAK", "program": "VASP 6.6.1", "in_general": "The crystal is relaxed with density functional theory in VASP, a plane-wave PAW code, using LAK, a meta-GGA functional, with spin. DFT starts from a learned potential's guess (PET-MAD or PET-OMat) where that lies near the starting structure, and from the starting structure too where the guess goes far. A few collinear magnetic orders are tried wherever a moment survives, and the relaxation keeps the starting symmetry unless such an order lowers it. All this is at 0 K, for perfectly ordered crystals, without zero-point energy, spin–orbit coupling, a Hubbard U or long-range dispersion forces. VASP gives the energies, forces and stresses, and our own optimiser moves the atoms and the cell, with the stress corrected for the finite cutoff."}, "values": {"volume_Å3_per_atom": 14.95, "density_g_per_cm3": 6.04, "formation_energy_eV_per_atom": -0.605, "band_gap_eV": 0.74, "least_direct_gap_eV": 1.21, "magnetic_order": "none"}, "structure": {"cell": {"a": 5.143, "b": 5.961, "c": 2.925}, "sites": [["Ru", "2a", 0, 0, 0], ["P", "4g", 0.1612, 0.3757, 0]], "relaxed_in": "LAK", "starting_structure": "a measured one from the Crystallography Open Database", "before_relaxation": {"space_group": "Pnnm", "cell": {"a": 5.117, "b": 5.892, "c": 2.871}, "sites": [["Ru", "2a", 0, 0, 0], ["P", "4g", 0.1617, 0.3727, 0]]}}, "measured": ["Measured at an unlisted temperature: a = 5.117 Å, b = 5.892 Å and c = 2.871 Å (Acta Chemica Scandinavica A 31, 253, 1977; COD 9009913). The relaxed volume is 3.6% larger. In the measured cell, the relaxed fractional coordinates put every atom within 0.02 Å of its measured place."], "notes_on_the_results": {"notes": ["Relaxed RuP₂: space group Pnnm, 6 atoms in the primitive cell, 14.95 Å³ per atom, 6.04 g/cm³", "Neighbours: Ru has 6 P at 2.39 Å and 2 Ru at 2.93 Å [RuP₆ octahedron, angles 75 to 105°]. P has 1 P at 2.22 Å and 3 Ru at 2.39 Å.", "Formation energy: −0.605 eV per atom, from hcp Ru (space group P6_3/mmc) and black P (space group Cmce; measured enthalpies start from red P or else from white P, which lies higher).", "Magnetism: no moments survive from a start with parallel spins.", "Band gap (LAK): 0.74 eV, indirect, from a point near k = (0.5, 0.5, 0.14) to a point near k = (0, 0, 0.21). The least direct gap is 1.21 eV, at a point near k = (0, 0.26, 0.23). Here k is in the reciprocal axes of the conventional cell."]}, "run_times": {"this_calculation": ["VASP, LAK single point, 3 runs (6 atoms): from 47 s (224 k-points) to 53 s (256 k-points) on 4 vCPUs (Intel Xeon), summing to 2.5 min.", "The learned potential PET-OMat, finite-difference Hessian to precondition DFT's relaxation, 2 runs (6 atoms): 11 s each on 4 vCPUs (AMD EPYC).", "VASP, LAK relaxation, 2 runs (6 atoms, 3 steps): 1.8 min (108 k-points) and 2.1 min (224 k-points) on 4 vCPUs (Intel Xeon).", "VASP, LAK single point with band energies (6 atoms, 224 k-points, bands at 295 k-points): 6.2 min on 4 vCPUs (Intel Xeon).", "Together these used 51 vCPU-minutes."]}}